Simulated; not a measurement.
{"formula": "Na4Np3TiS8", "space_group": "R-3m", "property": "relaxed structure and formation energy", "method": {"name": "r²SCAN", "program": "dft", "known_error": "On compounds of Pa to Cm in our tests, with or without rVV10, it missed over 50 measured formation enthalpies by 0.07 to 0.08 eV per atom and 147 volumes by 2.2% on average."}, "notes": ["A learned potential took the relaxation's first steps, and DFT finished it. No distortion of lower symmetry was looked for, except any that an order of spins or orbitals brings, so the crystal may be unstable against one.", "The values with spin–orbit coupling rest on a further run, with no atom moved and the spins started along c. All the others leave it out. With Pa to Cm we haven't tested the coupling's effect on the formation energy against measurement, and it can differ much between functionals and between programs.", "The hull is built from a list of measured and predicted phases of these elements, in the same method. Most of those were relaxed by a learned potential and then loosely by DFT, which in a few left the potential's cell as it was.", "In our tests the cohesive energies of 22 transition metals missed by 0.4 eV per atom on average, and a compound carries its elements' errors in proportion.", "In our tests the cohesive energies of Th to Cm missed by up to 1 eV per atom.", "A label such as Na1 counts that element's sites, in the structure's order.", "The formation energy is relative to bcc Na, α-Np, ω-Ti (lower in r²SCAN than its usual form) and orthorhombic S₈.", "Our list of phases has no other structure of this formula, so none was compared.", "A partly filled 5f shell has several states in r²SCAN, and a calculation can end in one that is up to 0.1 eV per atom above the lowest, with another gap and another ranking of the magnetic orders.", "The moments on neptunium are the spins alone, without the orbital moment, which opposes the spin and is usually as large or larger. The real moments on neptunium, and their order, may be quite different, or they may vanish.", "Neptunium has no stable isotope, so this crystal is radioactive.", "r²SCAN can give a metal moments that are too large, or that the real one lacks, and can choose the wrong order."], "caution": "Some of these results are doubtful; see the notes after them.", "structure": {"cell": {"a": 7.958, "c": 19.866}, "sites": [["Na", "3a", 0, 0, 0], ["Na", "9e", 0.5, 0, 0], ["Np", "9d", 0.5, 0, 0.5], ["Ti", "3b", 0, 0, 0.5], ["S", "6c", 0, 0, 0.2456], ["S", "18h", 0.1566, 0.8434, 0.5747]], "relaxed_in": "r²SCAN", "before_relaxation": {"source": "a calculated one from the Alexandria database", "left_out_as_compressed": true, "compared_with": "the relaxed cell, which is over 3% larger"}}, "values": {"formation_energy_eV_per_atom": -1.814, "energy_above_hull_meV_per_atom": 30, "cohesive_energy_eV_per_atom": 4.67, "band_gap_eV": 0.0, "states_at_fermi_level_per_eV_per_atom": 0.05, "unenhanced_sommerfeld_coefficient_mJ_per_K2_per_mol_of_atoms": 0.13, "density_g_per_cm3": 5.06, "volume_Å3_per_atom": 22.7, "magnetic_order": "ferromagnetic", "kind_of_order_is_decided_in_this_method": false, "net_moment_μB_per_formula_unit": 13.0, "formation_energy_with_spin_orbit_eV_per_atom": -1.781, "band_gap_with_spin_orbit_eV": 0.0, "states_at_fermi_level_with_spin_orbit_per_eV_per_atom": 0.18, "dimensions_of_bonding": 3, "is_polar": false, "nearest_neighbours_Å": {"Ti–S": 2.62, "Np–S": 2.78, "Na–S": 2.88}, "neighbours": {"Na1": "6 S at 3.04 Å [NaS₆ octahedron]", "Na2": "6 S at 2.88 Å [NaS₆ octahedron, angles 81 to 99°]", "Np": "6 S (2 at 2.78 and 4 at 2.80 Å) [NpS₆ octahedron, angles 82 to 98°]", "Ti": "6 S at 2.62 Å [TiS₆ octahedron]", "S1": "3 Np at 2.78 Å and 3 Na at 2.88 Å", "S2": "1 Ti at 2.62 Å, 2 Np at 2.80 Å and 3 Na (2 at 2.88 and 1 at 3.04 Å)"}, "shortest_distances_of_other_pairs_Å": {"Na–Na": 3.98, "Np–Np": 3.98, "Np–Ti": 3.98}, "lowest_mixture_of_other_formulas": [{"formula": "NaNpS2", "space_group": "R-3m", "share_of_atoms": 0.75, "formation_energy_eV_per_atom": -1.927, "structure_is_from": "OQMD"}, {"formula": "NaTiS2", "space_group": "R-3m", "share_of_atoms": 0.25, "formation_energy_eV_per_atom": -1.597, "structure_is_from": "the Materials Project"}], "energy_above_that_mixture_meV_per_atom": 30}, "notes_on_the_results": {"notes": ["The states at the Fermi level are averaged over about 0.1 eV. Its bands overlap so little that this average may be what gives it most of them, so they and the Sommerfeld coefficient are only rough.", "Through its 6 S, Na1 shares edges with 6 Na and 6 Np, and corners with 6 Ti. Through its 6 S, Na2 shares edges with 6 Na, 4 Np and 2 Ti, and corners with 6 Np. Through its 6 S, Np shares edges with 6 Na, 4 Np and 2 Ti, and corners with 6 Na. Through its 6 S, Ti shares edges with 6 Na and 6 Np, and corners with 6 Na.", "The magnetic order is undecided, since an order that lay near or below parallel spins in rougher runs has no final run on this structure.", "A distortion to a lower symmetry strains the crystal by up to 0.3% and shifts atoms by up to 0.05 Å, which is averaged out in the structure that is given. Before that averaging, Ti has 6 S (2 at 2.57 and 4 at 2.65 Å).", "It has no gap, as the valence and conduction bands overlap, by at least 0.03 eV. r²SCAN puts the filled 5f levels of neptunium too high and the empty ones too low, which can close a gap, and then makes its magnetic order unreliable.", "With spin–orbit coupling any gap is at most 0.02 eV.", "Its bands, in r²SCAN, touch or overlap only slightly, and that functional can close a real gap."]}, "run_times": {"relaxation_and_ground_state": ["The learned potential PET-OMat, first guess at the structure, which DFT may not use (16 atoms): 7 s on 4 vCPUs (AMD EPYC).", "r²SCAN single point, 3 runs (16 atoms, spin-polarised): from 59 s (3×3×3 k-mesh) to 4.2 min (98 k-points, light settings) on 4 vCPUs (Intel Xeon), summing to 6.7 min.", "r²SCAN single point, 20 runs (spin-polarised): from 38 s (32 atoms, 49 k-points, light settings) to 55 min (32 atoms, 60 k-points) on 16 vCPUs (Intel Xeon), summing to 2.7 h.", "r²SCAN relaxation, 6 runs (spin-polarised): from 2.2 min (16 atoms, 5×5×5 k-mesh, 6 steps) to 2.4 h (32 atoms, 350 k-points, 6 steps) on 16 vCPUs (Intel Xeon), summing to 3.9 h.", "r²SCAN relaxation, 3 runs (spin-polarised, 7 steps): from 38 min to 1.8 h (both of those: 32 atoms, 60 k-points) on 32 vCPUs (Intel Xeon), summing to 3.6 h.", "r²SCAN relaxation, stopped by an error (32 atoms, 60 k-points, spin-polarised): 10 min on 16 vCPUs (Intel Xeon).", "r²SCAN relaxation, with its SCF unconverged, 2 runs (16 atoms, spin-polarised): 3.1 min (120 k-points) and 11 min (700 k-points) on 16 vCPUs (Intel Xeon).", "r²SCAN single point with band energies, with its SCF unconverged, 6 runs (16 atoms, 700 k-points, spin-polarised): from 14 min (bands at 20 k-points) to 38 min (bands at 9 k-points) on 16 vCPUs, summing to 2.1 h.", "r²SCAN single point with band energies, 3 runs (16 atoms, 700 k-points, spin-polarised): from 21 min (bands at 9 k-points) to 24 min (bands at 20 k-points) on 32 vCPUs (Intel Xeon), summing to 67 min.", "r²SCAN single point with density of states (16 atoms, 60 k-points, 480-point k-mesh for the density of states, spin-polarised): 5.9 min on 16 vCPUs (Intel Xeon).", "r²SCAN+SOC single point with density of states (16 atoms, 60 k-points, 480-point k-mesh for the density of states): 16 min on 16 vCPUs (Intel Xeon).", "r²SCAN+SOC single point with band energies (16 atoms, 60 k-points, bands at 15 k-points): 6.7 min on 16 vCPUs (AMD EPYC).", "Together these used 306 vCPU-hours."]}}